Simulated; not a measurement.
{"material": "amorphous SiO₂/largely crystalline HfO₂ with an oxide layer of 50% Mg and 50% Sr", "family": "dipole layers between amorphous silica and largely crystalline hafnia", "design": {"dopant": "Mg", "codopant": "Sr", "share": 50}, "added_cations_1e14_per_cm2": {"Mg": 3.63, "Sr": 3.63}, "method": "Learned potentials made this structure. NEP89 quenched the two films, and PET-MAD relaxed them, and then, with every mass set to 25 u, melted the middle of the stack at 5000 K, held it at 3200 K for 4.5 ps, cooled it to 1400 K in 9 ps and then to 100 K, and relaxed it. r²SCAN at 500 eV (PAW, Γ point, dipole correction) then relaxed it for up to 12 steps, towards 0.12 eV/Å. Atoms tagged 0 stayed where the potentials put them, and those tagged 2 moved as one body. The undoped stacks' and crystalline oxides' values were calculated beforehand in the DFT code, with the same PAW files. A threshold shift is the vacuum step of a blank, which is the same stack with a layer of HfO₂, less this stack's.", "check_against_measurements": "This method missed its check: for six elements, differences between mean shifts were 0.32 V off, where 0.25 was allowed and predicting no change gives 0.44. That supports a large change's direction, and not its size. The other quantities are unchecked. Measured with Sr alone, in other stacks: the most negative of five caps of unknown dose (Kirsch et al., Applied Physics Letters, 2008), whose shifts were 0.25 to 0.6 V in size (Sivasubramani et al., VLSI Symposium 2007).", "limits": "There is no silicon channel, gate metal or fixed charge, and the layer was put at the interface by hand. The potentials have no explicit long-range electrostatics. PET-MAD's energies favour large dipoles more than r²SCAN's do, so it probably exaggerates differences between layers. The slab's free faces can set its gap. The melt's height is fixed by an assumed volume for each oxide, which the added thickness mostly repeats.", "note": "This is one small glass. Its step scatters from glass to glass by 0.6 to 1.2 V, depending on the layer, so only the mean of many is a prediction. A state's shares are as the DFT code divides it among the atoms, and another division would give other shares.", "zero_of_the_shifts": "The blank only adds HfO₂ to HfO₂, which should shift nothing, yet its vacuum step lies 0.26 ± 0.05 V from that of the stack with no layer, for an unknown cause. So the zero of these shifts is unsure by about that much, and those from the blank were mostly more negative than the measured ones.", "threshold_shift_of_all_cells_V": {"mean": -0.717, "standard_error": 0.08, "cells": 128, "mean_from_the_stack_with_no_layer": -0.452}, "r2SCAN": {"vacuum_step_hafnia_less_silica_eV": -0.03, "slab_gap_eV": 3.899, "highest_filled_state_shares": {"Si": 0.0, "O": 0.92, "Hf": 0.02, "Sr": 0.02, "Mg": 0.04}, "lowest_empty_state_shares": {"Si": 0.14, "O": 0.66, "Hf": 0.04, "Sr": 0.11, "Mg": 0.05}, "threshold_shift_V": -1.514, "largest_force_left_eV_per_angstrom": 0.075, "dopants": {"Mg": {"effective_coordination_number": 4.42, "oxygen_bond_angstrom": 2.037, "share_of_its_oxygens_on_Si": 0.5, "share_of_its_oxygens_on_Hf": 0.57}, "Sr": {"effective_coordination_number": 4.97, "oxygen_bond_angstrom": 2.529, "share_of_its_oxygens_on_Si": 0.39, "share_of_its_oxygens_on_Hf": 0.65}}, "Si_O_Si_bridges": 42, "oxygens_on_one_Si": 12, "O_O_bonds": 0}, "structure_from_the_learned_potentials": {"cell_angstrom": [10.5, 10.5, 28.0], "elements": "Si O Si Si Si O O O O Si O O Si O O O O O Si O O Si O O Si Si O Si O Si O O O O Si O O Si O Si O O O Si Si O Si Si Si O Si O O O Si O O O O O O O O Si O O O O O Si O O Hf O Hf O O O O O O Hf O O O Hf Hf O Hf O O Hf Hf Hf O O Hf O Hf O O Hf Hf Hf O Hf O O O Hf O O Hf Hf Hf O O O O O O Hf O O Hf O O O O O O O O O O Hf O O Hf Hf O O O O O O Sr O Sr O Sr O Mg Mg O Sr Mg O O Mg", "tags": "0000100111000100000111001101100111011011100001101100001110011011110010002212121222122121222221112111211221222211221221211221112222211111121111111111111111111111", "positions_angstrom": [[8.664, 9.329, 6.016], [10.185, 8.838, 5.956], [7.684, 6.596, 5.87], [7.259, 2.282, 8.295], [9.06, 7.706, 11.032], [2.057, 10.131, 5.938], [5.978, 1.662, 7.502], [2.042, 2.29, 10.312], [2.933, 5.846, 11.61], [2.784, 2.381, 8.863], [9.453, 3.037, 5.023], [3.985, 9.291, 7.413], [4.941, 5.082, 6.043], [10.082, 10.447, 9.194], [10.035, 4.465, 7.272], [1.264, 8.725, 8.001], [8.048, 9.364, 7.536], [1.68, 3.224, 8.069], [7.469, 8.053, 8.336], [2.98, 8.929, 12.222], [3.712, 7.285, 9.457], [3.352, 10.001, 11.038], [6.226, 5.941, 5.526], [8.746, 0.332, 5.406], [5.255, 4.325, 8.94], [4.225, 6.486, 10.818], [8.416, 2.32, 7.18], [9.157, 0.924, 10.154], [4.178, 3.142, 9.068], [5.539, 1.998, 5.956], [4.389, 0.881, 5.686], [2.452, 3.059, 14.055], [0.072, 8.168, 10.456], [7.673, 1.255, 9.471], [3.386, 0.126, 6.727], [3.893, 0.847, 11.671], [0.702, 4.638, 9.868], [2.026, 5.938, 5.89], [8.864, 0.35, 11.572], [3.451, 8.996, 13.801], [6.77, 3.713, 8.886], [6.88, 1.986, 5.033], [7.811, 8.13, 5.268], [4.512, 8.522, 8.714], [0.859, 4.606, 8.186], [9.875, 2.398, 10.037], [0.912, 10.428, 15.16], [1.22, 8.806, 6.38], [0.677, 3.093, 10.638], [5.234, 7.167, 11.835], [9.922, 4.499, 5.643], [8.8, 5.603, 5.247], [1.813, 5.718, 7.491], [5.887, 7.891, 8.195], [0.861, 2.8, 13.796], [0.558, 3.278, 12.23], [4.786, 9.867, 13.869], [4.932, 5.23, 7.646], [3.539, 5.602, 5.424], [2.003, 9.977, 10.136], [9.291, 6.161, 11.361], [0.9, 5.006, 5.126], [4.604, 9.573, 9.987], [0.72, 9.326, 9.43], [7.956, 8.06, 9.868], [8.368, 8.3, 12.409], [4.967, 3.49, 5.732], [1.839, 7.519, 5.637], [10.403, 3.753, 14.693], [8.409, 1.913, 5.609], [7.998, 6.759, 7.484], [3.024, 1.074, 7.97], [6.288, 5.313, 21.451], [7.4, 3.563, 21.161], [10.35, 0.19, 18.583], [10.121, 0.061, 20.964], [3.58, 7.492, 14.341], [7.73, 1.814, 22.975], [3.529, 2.243, 18.108], [4.921, 1.811, 22.927], [10.12, 3.556, 20.959], [3.624, 0.06, 22.55], [3.587, 5.258, 19.277], [2.151, 0.06, 21.158], [7.401, 0.066, 21.162], [3.313, 5.668, 13.755], [1.036, 1.81, 21.44], [6.156, 5.238, 19.215], [1.038, 8.811, 21.443], [2.479, 8.812, 22.973], [2.479, 1.813, 22.966], [8.876, 3.561, 22.548], [1.038, 5.309, 21.441], [4.746, 3.662, 18.865], [6.127, 2.057, 19.317], [0.608, 6.615, 16.977], [6.289, 8.815, 21.449], [8.412, 10.305, 18.172], [2.391, 5.754, 17.678], [8.59, 7.638, 17.676], [4.872, 0.064, 20.967], [4.949, 6.92, 18.865], [0.317, 5.629, 15.136], [8.875, 0.063, 22.55], [7.732, 5.312, 22.977], [8.733, 8.335, 14.376], [10.173, 1.812, 22.92], [4.922, 5.312, 22.926], [2.15, 7.061, 21.159], [6.285, 1.814, 21.45], [10.356, 9.264, 14.776], [9.157, 5.09, 18.513], [3.624, 7.06, 22.551], [3.622, 3.561, 22.55], [7.297, 1.61, 17.822], [10.118, 7.06, 20.959], [4.922, 8.81, 22.923], [1.021, 5.459, 19.318], [2.479, 5.31, 22.972], [8.909, 6.426, 14.867], [0.906, 1.734, 19.368], [8.878, 7.061, 22.551], [7.732, 8.817, 22.977], [9.206, 2.184, 18.133], [10.463, 3.586, 18.794], [0.815, 0.239, 16.761], [4.871, 7.061, 20.966], [10.174, 5.309, 22.916], [4.871, 3.561, 20.968], [2.151, 3.562, 21.155], [10.174, 8.806, 22.919], [7.313, 9.222, 15.353], [2.379, 5.248, 15.554], [5.951, 8.724, 19.27], [5.996, 0.162, 17.13], [7.037, 8.865, 17.456], [1.312, 3.768, 17.323], [7.4, 7.064, 21.167], [3.012, 3.071, 16.297], [10.082, 6.948, 18.736], [6.144, 1.663, 13.656], [5.929, 7.223, 17.139], [3.256, 7.518, 18.005], [0.522, 8.848, 19.196], [1.118, 6.125, 13.446], [5.082, 4.745, 13.923], [6.484, 0.05, 11.883], [0.586, 1.255, 14.234], [3.955, 10.448, 18.66], [6.8, 3.03, 16.561], [6.886, 5.573, 12.317], [5.201, 5.22, 10.278], [5.783, 3.12, 14.88], [0.838, 6.043, 11.502], [2.377, 9.891, 14.69], [7.436, 5.397, 16.949], [4.055, 1.442, 13.505], [4.287, 1.828, 15.449], [4.236, 4.478, 16.986], [5.838, 0.31, 15.162]]}, "structure_after_r2SCAN": {"cell_angstrom": [10.5, 10.5, 28.0], "elements": "Si O Si Si Si O O O O Si O O Si O O O O O Si O O Si O O Si Si O Si O Si O O O O Si O O Si O Si O O O Si Si O Si Si Si O Si O O O Si O O O O O O O O Si O O O O O Si O O Hf O Hf O O O O O O Hf O O O Hf Hf O Hf O O Hf Hf Hf O O Hf O Hf O O Hf Hf Hf O Hf O O O Hf O O Hf Hf Hf O O O O O O Hf O O Hf O O O O O O O O O O Hf O O Hf Hf O O O O O O Sr O Sr O Sr O Mg Mg O Sr Mg O O Mg", "tags": "0000100111000100000111001101100111011011100001101100001110011011110010002212121222122121222221112111211221222211221221211221112222211111121111111111111111111111", "positions_angstrom": [[8.664, 9.329, 6.016], [10.185, 8.838, 5.956], [7.684, 6.596, 5.87], [7.259, 2.282, 8.295], [9.157, 7.781, 10.989], [2.057, 10.131, 5.938], [5.978, 1.662, 7.502], [1.997, 2.303, 10.306], [2.862, 5.76, 11.417], [2.776, 2.378, 8.876], [9.453, 3.037, 5.023], [3.985, 9.291, 7.413], [4.941, 5.082, 6.043], [10.207, 10.623, 9.07], [10.035, 4.465, 7.272], [1.264, 8.725, 8.001], [8.048, 9.364, 7.536], [1.68, 3.224, 8.069], [7.469, 8.053, 8.336], [3.109, 9.201, 12.237], [3.662, 7.296, 9.364], [3.441, 10.16, 10.971], [6.226, 5.941, 5.526], [8.746, 0.332, 5.406], [5.26, 4.325, 8.932], [4.116, 6.445, 10.685], [8.416, 2.32, 7.18], [9.23, 0.954, 10.105], [4.163, 3.166, 9.09], [5.539, 1.998, 5.956], [4.389, 0.881, 5.686], [2.584, 3.211, 13.954], [0.071, 8.354, 10.389], [7.714, 1.264, 9.459], [3.386, 0.126, 6.727], [4.016, 1.052, 11.473], [0.676, 4.673, 9.814], [2.026, 5.938, 5.89], [8.985, 0.257, 11.469], [3.682, 9.437, 13.765], [6.77, 3.71, 8.883], [6.88, 1.986, 5.033], [7.811, 8.13, 5.268], [4.512, 8.522, 8.714], [0.859, 4.606, 8.186], [9.833, 2.478, 10.14], [1.128, 10.833, 14.916], [1.22, 8.806, 6.38], [0.677, 3.18, 10.61], [4.927, 7.156, 11.873], [9.922, 4.499, 5.643], [8.8, 5.603, 5.247], [1.813, 5.718, 7.491], [5.887, 7.891, 8.195], [0.988, 3.084, 13.713], [0.671, 3.645, 12.151], [5.062, 10.237, 13.708], [4.932, 5.23, 7.646], [3.539, 5.602, 5.424], [2.088, 10.049, 10.078], [9.4, 6.226, 11.274], [0.9, 5.006, 5.126], [4.665, 9.574, 9.966], [0.776, 9.44, 9.39], [7.951, 8.027, 9.87], [8.468, 8.311, 12.378], [4.967, 3.49, 5.732], [1.839, 7.519, 5.637], [10.594, 4.067, 14.604], [8.409, 1.913, 5.609], [7.998, 6.759, 7.484], [3.024, 1.074, 7.97], [6.754, 5.951, 21.116], [7.866, 4.202, 20.826], [10.728, 0.814, 18.34], [10.587, 0.699, 20.628], [3.785, 7.983, 14.413], [8.196, 2.452, 22.64], [3.87, 2.877, 17.855], [5.387, 2.449, 22.592], [10.586, 4.194, 20.624], [4.09, 0.699, 22.215], [4.028, 5.895, 18.975], [2.618, 0.698, 20.823], [7.867, 0.704, 20.826], [3.594, 6.259, 13.488], [1.502, 2.448, 21.105], [6.598, 5.839, 18.9], [1.504, 9.449, 21.108], [2.946, 9.45, 22.638], [2.945, 2.451, 22.631], [9.342, 4.199, 22.213], [1.504, 5.948, 21.106], [5.15, 4.265, 18.576], [6.556, 2.695, 18.949], [1.128, 7.237, 16.683], [6.755, 9.453, 21.114], [8.809, 10.908, 17.882], [2.894, 6.391, 17.368], [9.11, 8.294, 17.249], [5.338, 0.702, 20.632], [5.421, 7.533, 18.552], [0.697, 5.896, 15.139], [9.341, 0.701, 22.215], [8.198, 5.95, 22.642], [9.096, 8.619, 14.269], [10.64, 2.45, 22.584], [5.388, 5.95, 22.591], [2.616, 7.699, 20.824], [6.752, 2.452, 21.115], [10.764, 9.525, 14.537], [9.622, 5.732, 18.111], [4.09, 7.698, 22.216], [4.088, 4.199, 22.215], [7.72, 2.179, 17.467], [10.585, 7.698, 20.624], [5.388, 9.448, 22.588], [1.476, 6.068, 18.981], [2.945, 5.949, 22.637], [9.318, 6.74, 14.828], [1.347, 2.367, 19.026], [9.344, 7.699, 22.216], [8.198, 9.455, 22.642], [9.583, 2.799, 17.909], [10.872, 4.204, 18.482], [1.049, 0.77, 16.47], [5.337, 7.699, 20.631], [10.64, 5.947, 22.581], [5.337, 4.199, 20.633], [2.617, 4.201, 20.82], [10.64, 9.444, 22.584], [7.708, 9.728, 15.044], [2.84, 5.657, 15.293], [6.415, 9.333, 18.944], [6.402, 0.716, 16.82], [7.49, 9.448, 17.144], [1.603, 4.418, 16.905], [7.866, 7.702, 20.832], [3.413, 3.63, 16.022], [10.554, 7.587, 18.381], [6.328, 2.083, 13.269], [6.402, 7.789, 16.83], [3.736, 8.153, 17.683], [0.974, 9.476, 18.887], [1.384, 6.446, 13.392], [5.249, 5.11, 13.711], [6.582, 0.27, 11.746], [0.589, 1.529, 13.918], [4.373, 11.048, 18.348], [7.302, 3.499, 16.093], [6.956, 5.856, 12.136], [5.245, 5.309, 10.208], [6.105, 3.53, 14.548], [0.83, 5.826, 11.635], [2.681, 10.511, 14.515], [7.79, 5.868, 16.654], [4.198, 1.855, 13.299], [4.657, 2.324, 15.22], [4.717, 5.028, 16.706], [6.182, 0.794, 14.872]]}, "run_times": ["melt and quench of 2 cells with the learned potential PET-MAD, 64 runs (160 atoms): 1,977 to 6,755 s each on 4 vCPUs (AMD EPYC, Intel Xeon).", "r²SCAN relaxation, 128 runs (160 atoms): 87 to 1,146 s each on 16 vCPUs (AMD EPYC, Intel Xeon).", "HSE06 single point, 4 runs (160 atoms): 406 to 487 s each on 16 vCPUs (AMD EPYC)."]}